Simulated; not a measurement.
{"formula": "Li4CoCl6", "space_group": "Cc", "property": "orbital make-up of the electronic states", "method": {"name": "r²SCAN+U (U = 2.3 eV on Co), with Löwdin's projections of the states", "program": "our DFT code", "known_error": "In our tests on eleven compounds of Cr to Ni, VASP's U, which acts on other orbitals than our DFT code's, gave the d states 1 to 9 points more of the valence edge, in one made the lowest empty state another band's, and moved the d states' centre up by up to 0.4 eV and the anion's p down by up to 0.6 in the five where those were compared, while another choice of orbitals often changes a share by 10 to 60% of itself."}, "notes": ["Our DFT code projects the states on free atoms' orbitals, made orthogonal by Löwdin's method, and our own script averages over energy, so counts and shares are approximate.", "A shell's centre is the mean energy of the middle 80% of its filled states, over all its element's atoms, and its marks are the means around their 10% and 90% points. Its count includes its share of the bonds, so a formally empty shell has one too.", "Energies are from the valence-band top, and states are counted down to −12 eV, or −17 for Cl 3p. A shell may have gaps between its marks, so its centre is a mean and needn't be a level. Weight in a distant band can pull a mark far out, and the centre too.", "The U lowers the filled states of the shell that it acts on and raises the empty ones, so these figures depend on its size.", "The shares of the highest filled and the lowest empty state are means over any states that are degenerate with them. Those within 0.3 eV can differ, since a flatter band nearby can outweigh that state.", "The rest of the states lies in shells that aren't named, such as most elements' outer s, or in no orbital, as between the atoms. Most metals' empty p shells aren't projected on, so their neighbours' counts and shares take in part of that weight.", "The remaining notes are on the crystal's structure and ground state.", "In our tests on five chlorides and bromides, the gap in r²SCAN with a U was up to 1.5 eV too narrow.", "r²SCAN+U can choose the wrong magnetic order, or give one to a crystal that really has none."], "caution": "The crystal's structure or ground state is in some doubt; see the notes after the results.", "structure": {"cell": {"a": 11.621, "b": 7.039, "c": 12.3, "beta": 105.71}, "sites": [["Li", "4a", 0, 0.0488, 0], ["Li", "4a", 0.1429, 0.3811, 0.5241], ["Li", "4a", 0.1612, 0.1624, 0.8181], ["Li", "4a", 0.324, 0.2437, 0.1612], ["Co", "4a", 0.397, 0.2776, 0.7437], ["Cl", "4a", 0.0221, 0.2108, 0.6332], ["Cl", "4a", 0.0779, 0.1535, 0.3636], ["Cl", "4a", 0.1544, 0.281, 0.0009], ["Cl", "4a", 0.2759, 0.4938, 0.2809], ["Cl", "4a", 0.3381, -0.0027, 0.8008], ["Cl", "4a", 0.3524, 0.2635, 0.5536]], "relaxed_in": "r²SCAN+U (U = 2.3 eV on Co)", "starting_structure": "a calculated one from the Alexandria database"}, "values": {"filled_shells": {"Co 3d": {"electrons_per_atom": 7.2, "centre_eV": -2.62, "lower_mark_eV": -4.5, "upper_mark_eV": -0.2}, "Cl 3p": {"electrons_per_atom": 5.7, "centre_eV": -1.68, "lower_mark_eV": -3.1, "upper_mark_eV": -0.6}}, "shares_within_0.3_eV_of_the_valence_band_top_percent": {"Cl 3p": 56, "Co 3d": 43, "the rest": 1}, "shares_within_0.3_eV_of_the_conduction_band_bottom_percent": {"Co 3d": 85, "Cl 3p": 10, "the rest": 5}, "shares_of_the_highest_filled_state_percent": {"Cl 3p": 50, "Co 3d": 49, "the rest": 1}, "shares_of_the_lowest_empty_state_percent": {"Co 3d": 86, "Cl 3p": 9, "the rest": 5}}, "ground_state": {"method": "r²SCAN+U", "program": "our DFT code", "energy_above_hull_meV_per_atom": 56, "magnetic_order": "antiferromagnetic"}, "notes_on_the_results": {"notes": ["The remaining notes are on the crystal's structure and ground state.", "The crystal's relaxation moved far from the starting structure.", "The electrons with a U may settle in several states, and this is the lowest that a search found in this cell."]}, "run_times": {"this_property": ["Our DFT code, r²SCAN+U single point with density of states (22 atoms, 75 k-points, 500-point k-mesh for the density of states, spin-polarised): 11 min on 16 vCPUs (Intel Xeon)."]}}